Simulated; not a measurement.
{"formula": "NbSe2Br2", "space_group": "C2/m", "property": "refractive index and optical absorption", "method": {"name": "r²SCAN+rVV10 by independent particles, moved to HSE06's gap, without excitons, local fields, phonons or spin–orbit coupling", "program": "dft", "known_error": "In our tests on 54 crystals with direct gaps over 1.2 eV, it missed the refractive index measured below the gap by 3% on average, while Abbe numbers were about a quarter too high, and absorption near the edge was often only half the measured."}, "notes": ["Local fields would lower the index and the absorption most for light polarised perpendicular to its layers. In our tests on four layered semiconductors, that index less the one within the layers was 0.2 to 0.6 too high, so a large birefringence may be half the real one, and a small one many times too small or of the wrong sign.", "The onsets share the error of HSE06's gap. We have no test on such crystals, and in our tests on other compounds of early transition metals HSE06 was usually wider than the measured gap, mostly an edge of absorption, by 0.4 to 1.0 eV.", "Coordinates of k are in the reciprocal axes of the conventional cell."], "caution": "Some of these results are doubtful; see the notes after them.", "structure": {"cell": {"a": 6.666, "b": 11.697, "c": 7.106, "beta": 111.7}, "sites": [["Nb", "4g", 0, 0.1256, 0], ["Se", "4i", 0.1447, 0, 0.3309], ["Se", "4i", 0.3488, 0, 0.1341], ["Br", "8j", 0.2216, 0.2083, 0.7681]], "relaxed_in": "r²SCAN+rVV10", "starting_structure": "a measured one from the Crystallography Open Database"}, "values": {"refractive_index_at_long_wavelengths": 2.63, "electronic_permittivity": 6.9, "refractive_index_at_589_nm": 2.86, "refractive_index_at_589_nm_by_polarisation": {"at 41° from c": 2.62, "along b": 2.96, "at 19° from a": 2.98}, "birefringence_at_long_wavelengths": 0.246, "birefringence_at_589_nm": 0.352, "abbe_number": null, "onset_of_direct_absorption_at_1_per_μm_eV": 1.83, "onset_above_band_gap_eV": 0.1, "onset_of_direct_absorption_at_10_per_μm_eV": 3.21, "direct_absorption_at_589_nm_per_μm": 2.0, "efficiency_of_an_ideal_solar_cell_0.5_μm_thick_by_direct_absorption_percent": 20.5}, "ground_state": {"method": "r²SCAN+rVV10", "program": "dft", "energy_above_hull_meV_per_atom": 0, "magnetic_order": "none"}, "notes_on_the_results": {"notes": ["Every transition is moved up by 0.67 eV, which makes the least direct gap 1.78 eV, as in HSE06. The band gap in HSE06 is 1.73 eV, and without phonons nothing is absorbed between the two.", "The transition across r²SCAN+rVV10's least direct gap, at a point near k = (0.18, 0.8, 0.29), is weak: its Kane energy 2|p|²/m is 0.05 eV, as a mean over polarisations. The first transition at that point whose mean Kane energy is 1 eV or more lies 2.72 eV higher.", "Some polarisation reaches 1 per μm at 1.78 eV, and at 2.69 eV all of them do, a spread of 0.90 eV. The first polarisation lies at 11° from a and the last nearly perpendicular to the ab plane, 73° apart. In between, the strongest absorption falls back to 1.5 per μm, at 1.91 eV.", "Up to 9 eV, the mean ε₂, smoothed, has peaks of 8.3 at 3.5 eV and 10 at 5.7 eV.", "Light of 589 nm lies above the direct gap, so the index there is the real part of a complex one, which we haven't tested and which can change fast with the wavelength. The mean index rises by 0.2306 from 656 to 486 nm, for an Abbe number of 8.0, which doesn't count, since the crystal absorbs at or near those wavelengths.", "Sunlight (AM1.5G) offers 21.6 mA/cm² above the band gap of 1.73 eV, of which a film 500 nm thick on a mirror, with no reflection at its front, absorbs 15.7 by direct transitions. With only the radiative loss of a perfect absorber with that gap, a film's efficiency would be 20.5%.", "The remaining notes are on the crystal's structure and ground state.", "At its size, the gap in r²SCAN+rVV10 is typically 20 to 40% too narrow, by our tests, and can be under half the real one."]}, "run_times": {"this_property": ["HSE06 single point with band energies (10 atoms, 4×4×4 k-mesh, bands at 4 k-points): 21 s on 16 vCPUs (AMD EPYC).", "r²SCAN+rVV10 single point with independent-particle optics, 2 runs (10 atoms, 80 k-points): 25 s (1 k-point for the optics, 26 empty bands) and 4.2 min (57 empty bands) on 4 vCPUs (AMD EPYC).", "Together these used 24 vCPU-minutes."]}}